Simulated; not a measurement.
{"formula": "CsIrTaO6", "space_group": "Imma", "property": "effective masses", "method": {"name": "r²SCAN without spin–orbit coupling or phonons, as the bare bands' conductivity masses, averaged over each edge's carriers at 300 K", "program": "The DFT code and BoltzTraP2 26.3.1", "known_error": "We have no test on magnets or on bands as narrow as its holes', whose masses depend strongly on the functional, and whose real carriers often hop as small polarons."}, "notes": ["A carrier's mass is the harmonic mean over directions.", "The distance to the next band is the least at one k-point, among the states within 0.1 eV of the edge.", "The masses are averaged over magnetic domains.", "Spin–orbit coupling on its heavy atoms can change the masses markedly.", "The moments are held in their order, which a real crystal may have lost at 300 K. Another order, even of nearly the same energy, can halve or double a heavy mass.", "The remaining notes are on the crystal's structure and ground state.", "The ground state's band edges weren't searched for again with spin–orbit coupling, so its gap with that may be too wide. The ground state's two gaps alone don't show whether spin–orbit coupling has inverted the bands.", "The magnetic orders were compared without spin–orbit coupling, which is strong on Ir, and can change which is lowest.", "r²SCAN can choose the wrong magnetic order, or give one to a crystal that really has none."], "caution": "Some of these results are doubtful; see the notes after them.", "structure": {"cell": {"a": 7.219, "b": 7.378, "c": 10.382}, "sites": [["Cs", "4e", 0, 0.25, 0.6264], ["Ir", "4c", 0.25, 0.25, 0.25], ["Ta", "4a", 0, 0, 0], ["O", "4e", 0, 0.25, 0.3133], ["O", "4e", 0, 0.25, 0.9362], ["O", "16j", 0.1923, 0.067, 0.1268]], "relaxed_in": "r²SCAN", "starting_structure": "a calculated one from the Alexandria database"}, "values": {"electron_mass_mₑ": 1.5, "electron_masses_by_direction_mₑ": {"along a": 0.62, "along c": 3.4, "along b": 6.9}, "electron_density_of_states_mass_mₑ": 2.3, "effective_density_of_conduction_states_at_300_K_per_cm3": 9e+19, "distance_to_the_next_conduction_band_of_its_spin_eV": 0.21, "hole_mass_mₑ": 6.6, "hole_masses_by_direction_mₑ": {"along c": 5.3, "along b": 6.5, "along a": 8.8}, "hole_density_of_states_mass_mₑ": 6.7, "effective_density_of_valence_states_at_300_K_per_cm3": 4.4e+20, "distance_to_the_next_valence_band_of_its_spin_eV": 0.02}, "ground_state": {"method": "r²SCAN", "program": "dft", "energy_above_hull_meV_per_atom": 12, "magnetic_order": "antiferromagnetic"}, "notes_on_the_results": {"notes": ["The gap of these bands, 0.38 eV, is well under HSE06's, 1.41, but HSE06 can overstate the gaps of such compounds, so either may be the nearer.", "The real crystal may be a metal, without these band edges.", "The magnetic cell is twice as large as the crystal's primitive cell. That folds the bands, so the next band can be the same one, brought from another wavevector.", "The remaining notes are on the crystal's structure and ground state.", "In its magnetic order, a distortion shifts atoms by up to 0.05 Å, which is averaged out in the structure that is given.", "Without a U, the gap in r²SCAN of a compound with moments on an open d shell can be several times too narrow."]}, "run_times": {"this_property": ["r²SCAN single point with band energies, 6 runs (36 atoms, 192 k-points, spin-polarised): from 3.1 min (bands at 1 k-point) to 17 min (bands at 320 k-points) on 16 vCPUs (Intel Xeon), summing to 47 min.", "BoltzTraP2, band interpolation and Boltzmann transport (36 atoms, 16 bands, 501 irreducible k-points): 9 s on 4 vCPUs (AMD EPYC).", "Together these used 13 vCPU-hours."]}}